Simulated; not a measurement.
{"formula": "CaZrO3", "space_group": "Pnma", "property": "barrier to an ion's migration", "of": {"ion": "Ca", "charge": 2, "mechanism": "vacancy", "path": "the easiest"}, "method": {"name": "HSE06 in a supercell, on paths from nudged elastic bands in the learned potential PET-MAD", "program": "The DFT code, with UPET 0.3.1 and ASE 3.30 for the paths"}, "notes": ["The barrier is the least energy, above the lowest form of one isolated vacancy, at which the hops that were found join into an endless path. The energy to make the vacancy, its binding to other defects, and zero-point motion are left out.", "The supercell has 80 atoms and repeats every 11.2 Å, with the crystal's lattice held. The vacancy is made by removing Ca²⁺, against a uniform background charge, so no polaron goes with it. The lattice is r²SCAN's, and HSE06's own could give another barrier. The potential has no notion of charge, so its own energies may be those of another charge.", "The potential's own values and the size corrections come from structures that the learned potential PET-MAD relaxed and DFT didn't. The potential was trained on r²SCAN, and has no notion of charge.", "Each energy has its own size correction, for the strain between the defect and its periodic copies, which the potential finds in a cell of 320 atoms. By a sum over point charges, the charge's interaction with its copies makes the barrier too high by about 0.8 eV divided by the static permittivity, which wasn't calculated.", "HSE06 samples the supercell's whole zone with one special k-point.", "Fixed settings of the search for hops, unless a run says otherwise: BFGS relaxes the defect's forms to 0.015 eV/Å or for 150 steps, whichever comes first. A band starts with 5 to 9 images between its ends, and has springs of 1 eV/Å² and the improved tangent. FIRE moves it to 0.3 eV/Å or for 25 steps, and then, with its top image climbing and looser limits for the others, to 0.04 eV/Å or for 80 steps. A band that passes a resting place is split there. A top image that hasn't settled is then moved on its own, by BFGS. A hop is given up if its ends relax to other places, if over 0.12 eV/Å is left on its top image, or if an atom jumps over 2.2 Å between images. In a larger cell BFGS relaxes each form and saddle to 0.01 eV/Å or for 110 steps, with a saddle kept from moving along its band. Any band still running 120 minutes into the search is stopped, and so is any relaxation at 180 minutes.", "Fixed settings of DFT's correction of a hop: it takes up to 10 quasi-Newton steps, which start from the potential's force constants and move no atom over 0.2 Å. They end once the next is predicted to change the energy by under 0.02 eV, or 0.06 after the last that is allowed, and that change is added. A saddle whose first forces reach 0.15 eV/Å (rms) is also tested by a step off it, if any step is left. HSE06 takes its own such steps after the semilocal functional's, from that one's geometry and force constants wherever it has settled the cell.", "The remaining notes are on the crystal's structure and ground state.", "The gap in r²SCAN is typically 20 to 30% too narrow, by our tests."], "caution": "Some of these results are doubtful; see the notes after them.", "values": {"barrier_eV": 2.74, "path_crosses_the_crystal": "along a", "hops_calculated_in_DFT": [{"between": "two Ca sites", "length_Å": 4.12, "direction": "along ⟨101⟩", "saddle_above_the_lowest_form_eV": 2.74}, {"between": "two Ca sites", "length_Å": 4.05, "saddle_above_the_lowest_form_eV": 2.74}, {"between": "two Ca sites", "length_Å": 3.91, "direction": "along ⟨101⟩", "saddle_above_the_lowest_form_eV": 2.9}], "neighbours_of_the_moving_ion": {"at_the_limiting_saddle": "4 O at 2.12 to 2.29 Å and 4 Zr at 2.97 to 3.06 Å", "nearest_other_atom_there": "O at 3.05 Å", "nearest_O_there_had_they_not_moved": "1.60 to 2.48 Å", "nearest_O_when_it_is_on_its_lattice_site": "6 at 2.33 to 2.65 Å"}, "size_correction_in_the_barrier_eV": -0.06, "by_the_learned_potential_alone": {"barrier_eV": 2.76, "energies_along_the_limiting_hop_without_size_correction_eV": [0.01, 0.37, 1.75, 2.82, 2.15, 1.35, 0.88, 0.41, 0.01], "limiting_hop_bows_by_Å": 0.4}}, "structure": {"cell": {"a": 5.77, "b": 8.013, "c": 5.579}, "sites": [["Ca", "4c", 0.0516, 0.25, 0.4861], ["Zr", "4a", 0, 0, 0], ["O", "4c", 0.4583, 0.25, 0.6079], ["O", "8d", 0.2002, 0.5573, 0.6976]], "relaxed_in": "r²SCAN", "starting_structure": "a measured one from the Crystallography Open Database"}, "ground_state": {"method": "r²SCAN", "program": "dft", "energy_above_hull_meV_per_atom": 0, "magnetic_order": "none"}, "notes_on_the_results": {"notes": ["For comparison, r²SCAN by the DFT code puts the limiting saddle 2.82 eV above the same form of the vacancy, with the same correction for the cell's size, where HSE06 has 2.74. The semilocal functional's forces were already small for the vacancy, which it left as the potential had relaxed it.", "On the vacancy as the potential had relaxed it, HSE06 found forces of 0.10 eV/Å (rms), and took 1 step, which moved atoms by up to 0.05 Å. On the saddle as r²SCAN had relaxed it, HSE06 found forces of 0.09 eV/Å (rms), and took 1 step, which moved atoms by up to 0.03 Å.", "HSE06's barrier was sought only for the easiest path. In the semilocal functional, the easiest path takes 2.82 eV, and joining hops into one network in all three directions takes 2.84 eV, by a calculation that rests partly on structures which only the potential relaxed.", "In the supercell the potential has 2.82 eV for the saddle that limits its own easiest path, and on the same structures, with no atom moved, a second potential, PET-OMat, has 2.86 eV.", "The search follows a limited number of forms and hops, and can miss a lower path. Of 6 candidate hops, 3 were followed to a saddle.", "The remaining notes are on the crystal's structure and ground state.", "Learned potentials relaxed some other structures of this formula and put them higher, and DFT didn't calculate them, so one may still be lower."]}, "run_times": {"this_property": ["HSE06 single point, 9 runs: from 27 s (20 atoms, 18 k-points) to 3.0 min (79 atoms, 1 k-point, charged cell) on 16 vCPUs (AMD EPYC), summing to 22 min.", "r²SCAN single point, 6 runs: from 8 s (20 atoms, 18 k-points) to 42 s (79 atoms, 1 k-point, charged cell) on 4 vCPUs (AMD EPYC), summing to 3.0 min.", "The learned potential PET-MAD, relaxations and nudged elastic bands for a vacancy's hops (79 atoms, at least 3 paths, minima and saddles relaxed again with 319 atoms): 4.5 min on 16 vCPUs (Intel Xeon).", "The learned potential PET-MAD, finite-difference Hessian to precondition DFT's steps, 4 runs (79 atoms): 49 to 74 s each on 4 vCPUs, summing to 4.1 min.", "Together these used 7.5 vCPU-hours."]}}